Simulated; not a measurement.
{"formula": "W3Pt2N", "space_group": "P4_132", "property": "electric field gradients and quadrupole couplings", "method": {"name": "r²SCAN", "program": "dft", "known_error": "In our tests on 74 crystals, 83 quadrupole couplings of various elements lay typically 10% from the measured ones, and within 25% four times in five, though small ones can be far off."}, "notes": ["The gradients are for atoms at rest. Vzz is the tensor's principal value of largest size. A coupling is the size of eQVzz/h, for the isotope's tabulated quadrupole moment Q (Stone, IAEA, INDC(NDS)-0833, 2021).", "Spin–orbit coupling is left out, which can move the gradients at and beside W and Pt. In our tests it moved some heavy elements' by next to nothing, and Bi's in Bi₂Se₃ by over half.", "We haven't compared a gradient at W with measurement, so the known error doesn't cover it."], "caution": "Some of these results are doubtful; see the notes after them.", "structure": {"cell": {"a": 6.863}, "sites": [["W", "12d", 0.125, 0.1984, 0.4484], ["Pt", "8c", 0.0549, 0.0549, 0.0549], ["N", "4a", 0.375, 0.375, 0.375]], "relaxed_in": "r²SCAN", "starting_structure": "a calculated one from the Alexandria database"}, "values": {"sites": {"W": {"Vzz_1e21_V_per_m2": -12.6, "asymmetry": 0.78}, "Pt": {"Vzz_1e21_V_per_m2": null}, "N": {"Vzz_1e21_V_per_m2": 1.33, "asymmetry": 0.0, "Vzz_axis": "along ⟨111⟩", "isotope": "14N", "quadrupole_coupling_size_MHz": 0.656, "highest_NQR_line_MHz": 0.492}}}, "ground_state": {"method": "r²SCAN", "program": "dft", "energy_above_hull_meV_per_atom": 50, "magnetic_order": "none"}, "notes_on_the_results": {"notes": ["In 10²¹ V/m², Vzz comes out as +1.52 (asymmetry 0.00) at Pt. That isn't given as a value, since it's what is left of large parts that cancel, on which our codes have disagreed.", "Among the atoms of N, Vzz lies along 4 different directions.", "By Löwdin's projections, N's p orbital along the axis of Vzz holds 1.36 electrons, and the two across it 1.40 each on average. These counts move charge from anions to cations, so they compare only between sites with like neighbours, and to about 0.03 electron. In our tests an imbalance of under 0.2 electron followed the gradient poorly.", "At W, a coarser mesh of k-points may change the gradient by up to a quarter, or by 0.04 × 10²¹ V/m² where it is small."]}, "run_times": {"this_property": ["r²SCAN single point with electric field gradients (24 atoms, 686 k-points): 30 s on 16 vCPUs (Intel Xeon).", "r²SCAN single point with electric field gradients (24 atoms, 7×7×7 k-mesh): 43 s on 4 vCPUs (Intel Xeon).", "r²SCAN single point (24 atoms, 7×7×7 k-mesh): 1.9 min on 4 vCPUs (Intel Xeon).", "Together these used 18 vCPU-minutes."]}}